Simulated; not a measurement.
{"formula": "C8H14CdO12", "space_group": "P-1", "property": "Bader charges", "method": {"name": "r²SCAN+rVV10, with Bader's analysis of the density", "program": "our DFT code", "known_error": "In our tests on over 100 crystals, our DFT code's and VASP's mean charges of an element differed by 0.01 e in the median, and by about 0.3 e at most, in perchlorates, where our DFT code's match a calculation with all the electrons."}, "notes": ["Sites are numbered by element in the order of the structure's list, and are given only where an element's atoms differ by 0.05 e or more.", "A Bader charge is not an oxidation state: in a salt it's usually smaller, and in an alloy it also counts how the atoms share the space.", "Our own script averages the atoms' charges, and gives any maximum of the density on a bond between two like atoms of a non-metal or metalloid to those atoms.", "The remaining notes are on the crystal's structure and ground state.", "In a crystal of molecules, the gap in r²SCAN+rVV10 was typically 35 to 45% narrower than by G₀W₀ in our tests."], "values": {"mean_charges_e": {"Cd": 1.44, "H": 0.49, "C": 0.83, "O": -1.25}, "charges_of_unlike_sites_e": {"H1": 0.13, "H2": 0.64, "H3": 0.66, "H4": 0.64, "H5": 0.64, "H6": 0.09, "H7": 0.64, "C1": 1.68, "C2": -0.04, "C3": -0.04, "C4": 1.72}, "mean_basin_volumes_Å3": {"Cd": 14.6, "H": 2.9, "C": 8.1, "O": 16.3}}, "structure": {"cell": {"a": 5.252, "b": 7.191, "c": 9.396, "alpha": 110.02, "beta": 107.37, "gamma": 89.34}, "sites": [["Cd", "1a", 0, 0, 0], ["H", "2i", 0.2073, 0.733, 0.2943], ["H", "2i", 0.2291, 0.3601, 0.0127], ["H", "2i", 0.2529, 0.3633, 0.5168], ["H", "2i", 0.3381, 0.7181, 0.0329], ["H", "2i", 0.397, 0.3616, 0.1826], ["H", "2i", 0.3675, 0.9047, 0.5718], ["H", "2i", 0.5162, 0.9183, 0.1445], ["C", "2i", 0.0482, 0.8286, 0.6466], ["C", "2i", 0.0843, 0.7168, 0.3648], ["C", "2i", 0.1745, 0.8163, 0.5227], ["C", "2i", 0.1667, 0.4182, 0.7342], ["O", "2i", 0.1695, 0.9388, 0.7864], ["O", "2i", 0.1801, 0.2676, 0.3881], ["O", "2i", 0.2107, 0.4837, 0.8811], ["O", "2i", 0.2715, 0.2789, 0.08], ["O", "2i", 0.3412, 0.8457, 0.1172], ["O", "2i", 0.3236, 0.4652, 0.6673]], "relaxed_in": "r²SCAN+rVV10", "starting_structure": "a measured one from the Crystallography Open Database"}, "ground_state": {"method": "r²SCAN+rVV10", "program": "our DFT code", "energy_above_hull_meV_per_atom": 124, "magnetic_order": "none"}, "notes_on_the_results": {"notes": ["The remaining notes are on the crystal's structure and ground state.", "Its volume ends 7% smaller than in the measured structure from which it began. The calculation leaves out thermal and zero-point expansion."]}, "run_times": {"this_property": ["Our DFT code, r²SCAN+rVV10 single point with Bader charges (35 atoms, 140 k-points): 20 s on 16 vCPUs (AMD EPYC)."]}}